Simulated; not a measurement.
{"formula": "K2Li2HfS4", "space_group": "C2/m", "property": "band gap", "method": {"name": "HSE06, without phonons or spin–orbit coupling, but for the values that name the coupling", "program": "dft", "known_error": "In our tests on 150 semiconductors to which it gave 1 to 4 eV, HSE06 missed the measured gap by 0.3 eV on average, and was up to about 1 eV too narrow in ionic ones."}, "notes": ["The change that spin–orbit coupling makes to the gap is from HSE06 made self-consistent with it.", "Coordinates of k are in the reciprocal axes of the conventional cell."], "structure": {"cell": {"a": 14.331, "b": 3.862, "c": 7.394, "beta": 110.15}, "sites": [["K", "4i", 0.1378, 0, 0.5599], ["Li", "4i", 0.319, 0, 0.0161], ["Hf", "2a", 0, 0, 0], ["S", "4i", 0.189, 0, 0.1679], ["S", "4i", 0.4855, 0, 0.2253]], "relaxed_in": "r²SCAN", "starting_structure": "a calculated one from the Alexandria database"}, "values": {"band_gap_eV": 2.42, "gap_type": "direct", "valence_top_at": "Γ", "conduction_bottom_at": "Γ", "least_direct_gap_eV": 2.42, "band_gap_with_spin_orbit_eV": 2.42, "least_direct_gap_with_spin_orbit_eV": 2.42}, "ground_state": {"method": "r²SCAN", "program": "dft", "energy_above_hull_meV_per_atom": 0, "band_gap_eV": 1.84, "band_gap_with_spin_orbit_eV": 1.84, "magnetic_order": "none"}, "notes_on_the_results": {"notes": ["The conduction bands are as low at the zone-boundary point k = (1, 0, 0), to within 0.01 eV."]}, "run_times": {"this_property": ["HSE06 single point with band energies (9 atoms, 60 k-points, bands at 3 k-points): 14 s on 16 vCPUs (AMD EPYC).", "HSE06 single point (9 atoms, 30 k-points): 7 s on 16 vCPUs (AMD EPYC).", "HSE06+SOC single point (9 atoms, 30 k-points): 42 s on 16 vCPUs (AMD EPYC).", "Together these used 17 vCPU-minutes."]}}